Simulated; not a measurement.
{"fragment": "NH2", "formula": "H2N", "covered_by": "Me-amd*, 4 in the cell, or 2.5 a nm²", "abbreviations": {"Me-amd": "N,N'-dimethylacetamidinate, C4H9N2"}, "face": "Rh(111)", "about": "Part of a network of reactions for the thermal atomic layer deposition of Rh on itself. The slab was cut from the crystal at rev-vdW-DF2's lattice (a = 3.811 Å), and is 6.6 Å thick, with its lowest 50% of atoms held. In rev-vdW-DF2's tests of this slab with Cl, CO and an adatom, a finer k-mesh than the energies' moved an energy of adsorption by up to 0.01 eV (0.6%), a wider cell (where the site was the same) by 0.04 eV (2.1%), and more held layers by 0.06 eV (3.0%), where the percentages are of those energies' mean size. The clean slab has no moment in rev-vdW-DF2, but r²SCAN+rVV10 has a magnetic state that is 3 meV an atom lower, which isn't used.", "method": "Plane-wave PAW DFT in our DFT code. rev-vdW-DF2 made the structures and vibrations, from starts that learned potentials proposed, and r²SCAN+rVV10, optB88-vdW and RPBE are single points on those structures. optB88-vdW is close kin to rev-vdW-DF2, so their agreement shows little. RPBE has no dispersion, so it binds large fragments too weakly, to the slab and to each other. A star marks what is adsorbed. Energies are electronic, with no zero-point energy unless they say so. PET-MAD ran with D3 dispersion. The slab is Rh100, with its lowest 50 atoms held, in a cell of 1.57 nm² by 25 Å, with a dipole correction. Its k-mesh is 2×2 shifted for structures and 3×3 for energies, which are extrapolated from a Gaussian smearing of 0.2 eV. Each energy had a search for lower electronic states. rev-vdW-DF2's also tested for a magnet, and the other methods have spin only where it found one. In a bond or a structure the slab's atoms are marked (s) and the layer's (l), and z is from the slab's highest atom under the layer alone. Atoms count as bonded within 1.22 times the sum of their covalent radii plus 0.1 Å, and hollows of different stacking aren't told apart. Wavenumbers are with the slab held still, so by the reduced mass the stretch of a bond to one of its atoms is too low, by up to about half where that atom is much the lighter. The layer is held still too, so the stretch of a heavy atom's bond to one of its light atoms can be several times too low. The layer's copies are spectators, and whatever the equation names is added to them. Every structure has that same count, which stay whole on the slab but are arranged anew, and its energy is taken against the layer alone, as its own search arranged it, which needn't be the lowest way. What is added can squeeze the spectators into the rest of a small cell, which can cost more than on a wide face at this coverage. Only a metal atom that is added, bare or in a complex, may bond to spectators, and not if one of its ligands is their like. Any other bond to one counts as another species, and so as another step. Whether such a layer would form, or last at a process's temperature, isn't tested here.", "the_layer_alone_in_rev-vdW-DF2": {"copies_by_their_bonds": {"N to 1 Rh (×2)": 4}}, "known_errors": ["Against 9 binding energies of H, O and small molecules on Ru, Rh and Ir, derived from measurements, the mean absolute error was 0.33 eV (29% of the mean size) in rev-vdW-DF2, 0.49 (43%) in r²SCAN+rVV10, 0.33 (29%) in optB88-vdW and 0.29 (25%) in RPBE. In rev-vdW-DF2, all of them were too strong. RPBE's error is mostly that of NH₃ and two alkanes, which it binds too weakly or not at all. In rev-vdW-DF2, 7 differences between them of over 0.2 eV (0.61 on average) were 25% off, and 100% had the right sign. So rev-vdW-DF2 missed our pass mark (0.2 eV and 25%, with differences under 50% off and 85% right in sign). Trends between faces are barely tested. No measured case had a halogen, a precursor or a large ligand, or was on Mo or a compound.", "That check is of clean faces. Among spectators only two values were checked, water's binding among O on Ru and CO's barrier to burning among O on Rh (with 0.44 of a layer, against the measured 0.5), and the mean absolute error was 0.18 eV (20% of the mean size) in rev-vdW-DF2, 0.33 (37%) in r²SCAN+rVV10, 0.18 (21%) in optB88-vdW and 0.27 (30%) in RPBE. These are too few for a pass.", "A lower arrangement may exist. A fragment that is no step's reactant has seldom had such a start.", "Of 161 random states and tops on covered faces, a search twice as long from another seed found one lower by over 0.1 eV for 29 (18%), by 1.12 eV at most, and only a higher one for 25. It found one for 1 of the 2 that had none.", "In 14 random cases with no spin in the narrower cells, VASP's r²SCAN+rVV10 gave the saddles' heights over their two ends within 0.008 eV of this program's on average (1.0% of their mean size), and 0.04 eV at worst."], "search": "The learned potential PET-MAD relaxed 69 starts, and then 32 changes to the lowest. Some were set aside, as a spectator broke up (12 starts). Another learned potential relaxed the lowest again. DFT relaxed 4 of the proposed structures.", "reaction": "NH3(g) → NH2* + 0.5 H2(g)", "its_energy_eV": {"covered": {"rev-vdW-DF2": -0.34, "r²SCAN+rVV10": -0.43, "optB88-vdW": -0.37, "RPBE": 0.32, "range": "0.75 eV, 205% of their mean size (0.09 eV without RPBE)", "signs": "differ, but only by RPBE's"}, "clean": {"rev-vdW-DF2": -0.48, "r²SCAN+rVV10": -0.57, "optB88-vdW": -0.48, "RPBE": 0.08}}, "rise_from_the_clean_face_eV": {"rev-vdW-DF2": 0.14, "r²SCAN+rVV10": 0.14, "optB88-vdW": 0.12, "RPBE": 0.24, "range": "0.12 eV, 75% of their mean size (0.02 eV without RPBE)", "signs": "agree"}, "in_rev-vdW-DF2": {"bonded": "N to 2 Rh", "bonded_on_the_clean_face": "N to 2 Rh", "bonds_to_the_slab_Å": {"N1–Rh(s)": [2.08, 2.08]}, "own_bonds_Å": {"N1–H2": 1.03, "N1–H3": 1.02}, "bader_charge_e": -0.28, "bader_charges_e": {"N1": -0.97, "H2": 0.35, "H3": 0.35}, "work_function_eV": {"the_layer_alone": 3.09, "with_it": 3.0}, "wavenumbers_cm-1": "178 307 461 625 625 654 1453 3299 3402", "to_the_nearest_spectators_Å": ["H3–H(l) 2.72", "H2–N(l) 3.09", "H2–N(l) 3.16"], "structure_Å": "N1 0.00 0.00 1.56; H2 0.74 0.42 2.13; H3 -0.71 -0.42 2.17; Rh(s) 0.60 -1.17 -0.05; Rh(s) -0.72 1.10 -0.05; H(l) -3.21 -0.65 3.22; N(l) 0.51 3.50 2.04; N(l) 3.34 -1.38 2.03"}, "notes": ["Some of the clean face's values are from a cell of another width."], "run_times": ["a search for a fragment's layers with the learned potential PET-MAD (220 atoms): 6,507 s on 16 vCPUs (AMD EPYC).", "anneals by molecular dynamics, and relaxations with a learned potential, and not DFT (160 atoms): 91 s on one shared H100.", "relaxations with a learned potential, and not DFT, 2 runs (160 to 163 atoms): 2 s each on one shared H100.", "rev-vdW-DF2 relaxation of a slab in our DFT code, 8 runs (160 to 163 atoms): 304 to 1,128 s each on 16 vCPUs (AMD EPYC, Intel Xeon).", "rev-vdW-DF2 single point on a slab in our DFT code, with a search for lower electronic states, 3 runs (160 to 163 atoms): 145 to 1,406 s each on 16 vCPUs (AMD EPYC, Intel Xeon).", "a search for a fragment's poses with the learned potential PET-MAD (103 atoms): 96 s on 16 vCPUs (AMD EPYC).", "a search for a fragment's poses among spectators with the learned potential PET-MAD (163 atoms): 1,018 s on 16 vCPUs (AMD EPYC).", "r²SCAN+rVV10 single point on a slab in our DFT code, with a search for lower electronic states, 2 runs (160 to 163 atoms): 333 to 426 s each on 16 vCPUs (AMD EPYC).", "optB88-vdW single point on a slab in our DFT code, with a search for lower electronic states, 2 runs (160 to 163 atoms): 123 to 171 s each on 16 vCPUs (AMD EPYC, Intel Xeon).", "RPBE single point on a slab in our DFT code, with a search for lower electronic states, 2 runs (160 to 163 atoms): 120 to 175 s each on 16 vCPUs (AMD EPYC).", "rev-vdW-DF2 force constants of an adsorbate by finite differences in our DFT code (163 atoms): 934 s on 16 vCPUs (Intel Xeon)."]}